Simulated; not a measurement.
{"formula": "HfOsBe4", "space_group": "F-43m", "property": "band gap", "method": {"name": "HSE06, without phonons or spin–orbit coupling, but for the values that name the coupling", "program": "dft", "known_error": "In our tests on 13 compounds of Ru, Rh or Os without moments, to which it gave under 2.3 eV, HSE06's gap was always wider than the measured one, by 0.35 eV on average."}, "notes": ["The change that spin–orbit coupling makes to the gap is from HSE06 made self-consistent with it.", "The remaining notes are on the crystal's structure and ground state.", "The ground state's two gaps alone don't show whether spin–orbit coupling has inverted the bands."], "structure": {"cell": {"a": 6.389}, "sites": [["Hf", "4a", 0, 0, 0], ["Os", "4c", 0.25, 0.25, 0.25], ["Be", "16e", 0.6237, 0.6237, 0.6237]], "relaxed_in": "r²SCAN", "starting_structure": "a calculated one from the Open Quantum Materials Database"}, "values": {"band_gap_eV": 0.49, "gap_type": "indirect, but nearly direct", "valence_top_at": "X", "conduction_bottom_at": "W", "least_direct_gap_eV": 0.51, "least_direct_gap_at": "W", "band_gap_with_spin_orbit_eV": 0.38, "gap_type_with_spin_orbit": "indirect", "least_direct_gap_with_spin_orbit_eV": 0.47}, "ground_state": {"method": "r²SCAN", "program": "dft", "energy_above_hull_meV_per_atom": 0, "band_gap_eV": 0.28, "band_gap_with_spin_orbit_eV": 0.21, "magnetic_order": "none"}, "run_times": {"this_property": ["HSE06 single point with band energies, 2 runs (6 atoms, 6×6×6 k-mesh): 9 s (bands at 1 k-point) and 11 s (bands at 3 k-points) on 16 vCPUs (Intel Xeon).", "HSE06+SOC single point with band energies, 2 runs (6 atoms, 6×6×6 k-mesh): 42 s (bands at 2 k-points) and 86 s (bands at 3 k-points) on 16 vCPUs.", "Together these used 39 vCPU-minutes."]}}